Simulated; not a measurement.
{"formula": "BiMoO4F", "space_group": "C2/m", "property": "infrared spectrum", "method": {"name": "r²SCAN, from the harmonic vibrations at Γ and the Born charges", "program": "dft", "known_error": "In our tests of r²SCAN on 200 measured infrared and Raman lines of 41 crystals, half of the frequencies were within 1.6% and nine in ten within 7%, soft ones worst, but no intensity was compared with a measurement."}, "notes": ["By symmetry, the optical modes are 13Ag + 8Bg, seen in Raman spectra alone; and 7Au + 11Bu, seen in infrared spectra alone.", "Only a few kinds of bond are examined in naming a mode's motion, so it may also stretch others.", "The lines are at their harmonic, transverse frequencies. Stability away from Γ wasn't calculated. Intensities are areas, averaged over directions and for a mole of the formula as it's written. A relative one has the largest as 100, and is null where symmetry forbids the line. Brackets give the direction of the field that is absorbed. Only the main shares of the kinetic energy are given.", "The values leave out spin–orbit coupling.", "The remaining notes are on the crystal's structure and ground state.", "With spin–orbit coupling a gap in r²SCAN is usually too narrow, so it needn't be nearer the real one than the gap without."], "values": {"infrared_active_lines": 18, "strongest_line_cm-1": 744, "its_intensity_km_per_mol": 2275, "total_intensity_km_per_mol": 7252, "highest_polar_longitudinal_frequency_cm-1": 980, "lines": [{"frequency_cm-1": 40, "symmetry": "Bg", "relative_intensity": null, "raman_active": true, "kinetic_energy": "F 42%, O 36%, Bi 21%"}, {"frequency_cm-1": 44, "symmetry": "Au (∥ b)", "relative_intensity": 0, "raman_active": false, "kinetic_energy": "O 76%, F 17%", "motion": "turns MoO₄ groups"}, {"frequency_cm-1": 48, "symmetry": "Bg", "relative_intensity": null, "raman_active": true, "kinetic_energy": "O 65%, F 17%, Mo 17%"}, {"frequency_cm-1": 57, "symmetry": "Ag", "relative_intensity": null, "raman_active": true, "kinetic_energy": "Bi 57%, O 34%"}, {"frequency_cm-1": 57, "symmetry": "Bg", "relative_intensity": null, "raman_active": true, "kinetic_energy": "Bi 40%, O 35%, Mo 23%"}, {"frequency_cm-1": 86, "symmetry": "Bu (⊥ b)", "relative_intensity": 12, "raman_active": false, "kinetic_energy": "Bi 43%, Mo 33%, O 20%"}, {"frequency_cm-1": 98, "symmetry": "Ag", "relative_intensity": null, "raman_active": true, "kinetic_energy": "O 36%, Bi 32%, Mo 32%"}, {"frequency_cm-1": 109, "symmetry": "Ag", "relative_intensity": null, "raman_active": true, "kinetic_energy": "O 47%, Mo 41%", "motion": "shifts MoO₄ groups"}, {"frequency_cm-1": 110, "symmetry": "Au (∥ b)", "relative_intensity": 18, "raman_active": false, "kinetic_energy": "O 36%, Bi 31%, Mo 30%"}, {"frequency_cm-1": 115, "symmetry": "Bg", "relative_intensity": null, "raman_active": true, "kinetic_energy": "O 42%, Bi 28%, F 28%"}, {"frequency_cm-1": 116, "symmetry": "Bu (⊥ b)", "relative_intensity": 10, "raman_active": false, "kinetic_energy": "O 42%, Bi 33%, Mo 22%"}, {"frequency_cm-1": 136, "symmetry": "Ag", "relative_intensity": null, "raman_active": true, "kinetic_energy": "Bi 78%"}, {"frequency_cm-1": 147, "symmetry": "Au (∥ b)", "relative_intensity": 5, "raman_active": false, "kinetic_energy": "F 64%, O 26%"}, {"frequency_cm-1": 150, "symmetry": "Ag", "relative_intensity": null, "raman_active": true, "kinetic_energy": "O 49%, Mo 29%, Bi 18%"}, {"frequency_cm-1": 161, "symmetry": "Au (∥ b)", "relative_intensity": 0, "raman_active": false, "kinetic_energy": "O 88%", "motion": "turns MoO₄ groups"}, {"frequency_cm-1": 164, "symmetry": "Bg", "relative_intensity": null, "raman_active": true, "kinetic_energy": "O 58%, Mo 24%"}, {"frequency_cm-1": 173, "symmetry": "Bu (⊥ b)", "relative_intensity": 1, "raman_active": false, "kinetic_energy": "O 82%", "motion": "turns MoO₄ groups"}, {"frequency_cm-1": 242, "symmetry": "Bu (⊥ b)", "relative_intensity": 9, "raman_active": false, "kinetic_energy": "F 77%, O 16%", "motion": "stretches Bi–F"}, {"frequency_cm-1": 263, "symmetry": "Au (∥ b)", "relative_intensity": 0, "raman_active": false, "kinetic_energy": "O 90%", "motion": "bends MoO₄ groups"}, {"frequency_cm-1": 278, "symmetry": "Ag", "relative_intensity": null, "raman_active": true, "kinetic_energy": "F 67%, O 28%", "motion": "stretches Bi–F"}, {"frequency_cm-1": 290, "symmetry": "Bu (⊥ b)", "relative_intensity": 5, "raman_active": false, "kinetic_energy": "O 83%", "motion": "bends MoO₄ groups"}, {"frequency_cm-1": 297, "symmetry": "Bg", "relative_intensity": null, "raman_active": true, "kinetic_energy": "O 99%", "motion": "bends MoO₄ groups"}, {"frequency_cm-1": 314, "symmetry": "Ag", "relative_intensity": null, "raman_active": true, "kinetic_energy": "O 76%, Mo 15%", "motion": "bends MoO₄ groups"}, {"frequency_cm-1": 314, "symmetry": "Au (∥ b)", "relative_intensity": 0, "raman_active": false, "kinetic_energy": "O 93%", "motion": "bends MoO₄ groups"}, {"frequency_cm-1": 318, "symmetry": "Bu (⊥ b)", "relative_intensity": 1, "raman_active": false, "kinetic_energy": "O 65%, F 25%", "motion": "bends MoO₄ groups"}, {"frequency_cm-1": 318, "symmetry": "Bg", "relative_intensity": null, "raman_active": true, "kinetic_energy": "O 89%", "motion": "bends MoO₄ groups"}, {"frequency_cm-1": 331, "symmetry": "Bu (⊥ b)", "relative_intensity": 7, "raman_active": false, "kinetic_energy": "O 56%, F 26%, Mo 16%", "motion": "bends MoO₄ groups"}, {"frequency_cm-1": 337, "symmetry": "Ag", "relative_intensity": null, "raman_active": true, "kinetic_energy": "O 81%, F 18%", "motion": "bends MoO₄ groups"}, {"frequency_cm-1": 354, "symmetry": "Ag", "relative_intensity": null, "raman_active": true, "kinetic_energy": "O 79%, Mo 18%", "motion": "bends MoO₄ groups"}, {"frequency_cm-1": 374, "symmetry": "Ag", "relative_intensity": null, "raman_active": true, "kinetic_energy": "F 93%", "motion": "stretches Bi–F"}, {"frequency_cm-1": 384, "symmetry": "Bu (⊥ b)", "relative_intensity": 11, "raman_active": false, "kinetic_energy": "O 45%, F 37%"}, {"frequency_cm-1": 744, "symmetry": "Au (∥ b)", "relative_intensity": 100, "raman_active": false, "kinetic_energy": "O 75%, Mo 25%", "motion": "stretches Mo–O antisymmetrically"}, {"frequency_cm-1": 754, "symmetry": "Bg", "relative_intensity": null, "raman_active": true, "kinetic_energy": "O 75%, Mo 24%", "motion": "stretches Mo–O antisymmetrically"}, {"frequency_cm-1": 811, "symmetry": "Ag", "relative_intensity": null, "raman_active": true, "kinetic_energy": "O 78%, Mo 22%", "motion": "stretches Mo–O antisymmetrically"}, {"frequency_cm-1": 821, "symmetry": "Bu (⊥ b)", "relative_intensity": 67, "raman_active": false, "kinetic_energy": "O 80%, Mo 20%", "motion": "stretches Mo–O antisymmetrically"}, {"frequency_cm-1": 853, "symmetry": "Ag", "relative_intensity": null, "raman_active": true, "kinetic_energy": "O 79%, Mo 20%", "motion": "stretches Mo–O antisymmetrically"}, {"frequency_cm-1": 870, "symmetry": "Bu (⊥ b)", "relative_intensity": 65, "raman_active": false, "kinetic_energy": "O 81%, Mo 17%", "motion": "stretches Mo–O antisymmetrically"}, {"frequency_cm-1": 951, "symmetry": "Bu (⊥ b)", "relative_intensity": 6, "raman_active": false, "kinetic_energy": "O 98%", "motion": "stretches Mo–O symmetrically"}, {"frequency_cm-1": 954, "symmetry": "Ag", "relative_intensity": null, "raman_active": true, "kinetic_energy": "O 99%", "motion": "stretches Mo–O symmetrically"}]}, "structure": {"cell": {"a": 9.781, "b": 7.446, "c": 7.134, "beta": 107.71}, "sites": [["Bi", "4i", 0.2009, 0, 0.1305], ["Mo", "4i", 0.3493, 0, 0.7112], ["O", "4i", 0.2487, 0, 0.4589], ["O", "4i", 0.4684, 0, 0.2613], ["O", "8j", 0.1935, 0.3111, 0.1646], ["F", "4i", 0.011, 0, 0.8264]], "relaxed_in": "r²SCAN", "starting_structure": "a calculated one from the Alexandria database"}, "ground_state": {"method": "r²SCAN", "program": "dft", "energy_above_hull_meV_per_atom": 14, "magnetic_order": "none"}, "notes_on_the_results": {"notes": ["The Born charges, as means over directions and each element's atoms, are 5.40 for Bi, 4.33 for Mo, −2.05 for O and −1.54 for F. A line's dipole needn't follow from the mean Born charges, since their principal values run from −4.91 to −0.37 for O and from −2.94 to −0.61 for F.", "The remaining notes are on the crystal's structure and ground state.", "The crystal lies 14 meV per atom above another structure of this formula, one built by analogy with a form of YMoO₄F, in space group P2_1/c.", "Without spin–orbit coupling, a wide gap in r²SCAN of an oxide of Bi is typically within about 10% of the measured edge of absorption."]}, "run_times": {"this_property": ["r²SCAN DFPT Γ-point phonons, permittivity and Born charges with their ground state (14 atoms, 45 k-points, further k-points of its own for the field's response): 21 s on 16 vCPUs (AMD EPYC)."]}}